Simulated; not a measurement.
{"formula": "CeU4O10", "space_group": "R-3m", "property": "magnetic ordering temperature, exchange couplings and magnons", "method": {"name": "r²SCAN linear response, with a classical Monte Carlo", "program": "The DFT code and UppASD 6.0.2", "known_error": "Our tests had too few crystals with such spins to give its error, but a weak ferromagnet's temperature can be over ten times too high."}, "notes": ["These values belong to the calculated collinear order, which may well not be the real one, and another order would have others.", "Because of the f moments of Ce and U, none of the figures below is given as a value.", "The spins are turned slightly, with all the electrons free to relax, and the energy is mapped on E = −Σ J e·e over pairs of unit vectors, so a positive J favours parallel spins.", "The response is on a k-mesh of 507 points, with 162 empty bands and a smearing of 0.1 eV.", "The response leaves out the U with which the crystal was relaxed.", "The Curie–Weiss temperature is much rougher than an ordering temperature, and can have the wrong sign where couplings compete.", "An element's sites are numbered as they come in the structure.", "The remaining notes are on the crystal's structure and ground state.", "The ground state's moments on uranium are the spins alone, without the orbital moments that spin–orbit coupling brings. The real moments on uranium, and their order, may be quite different, or they may vanish.", "r²SCAN+U can choose the wrong magnetic order, or give one to a crystal that really has none."], "caution": "Some of these results are doubtful; see the notes after them.", "structure": {"cell": {"a": 3.901, "c": 46.688}, "sites": [["Ce", "3a", 0, 0, 0], ["U", "6c", 0, 0, 0.2], ["U", "6c", 0, 0, 0.4001], ["O", "6c", 0, 0, 0.0526], ["O", "6c", 0, 0, 0.1503], ["O", "6c", 0, 0, 0.2491], ["O", "6c", 0, 0, 0.3524], ["O", "6c", 0, 0, 0.4501]], "relaxed_in": "r²SCAN+U (U = 1 eV on Ce and 1 eV on uranium)", "starting_structure": "a calculated one from the Alexandria database"}, "values": {"curie_temperature_K": null}, "ground_state": {"method": "r²SCAN+U", "program": "dft", "energy_above_hull_meV_per_atom": 13, "magnetic_order": "ferromagnetic", "kind_of_order_is_decided_in_this_method": false}, "notes_on_the_results": {"notes": ["An oxide or a halide without a gap is often a false metal, whose couplings can be far from the real crystal's.", "In this calculation it is a metal. Its spins are Ce 0.64, U1 1.94 and U2 1.74 μB, with what they induce around them. Spin–orbit coupling is left out, and the functional describes the f moments of Ce and U badly, so what follows may be far from the truth.", "The chief couplings in meV, each with the first atom's number of such neighbours: U1–U2 +4.26 to +6.09 (3 at 3.84 Å); U1–U1 +5.66 (2 at 3.84 Å), +3.43 (1 at 3.84 Å), −4.16 (2 at 3.90 Å), +2.46 (4 at 3.90 Å); Ce–U2 +4.14 (2 at 3.84 Å), +2.92 (4 at 3.84 Å); Ce–Ce +0.34 (4 at 3.90 Å), +0.23 (2 at 3.90 Å); U2–U2 +7.88 (4 at 3.90 Å), +2.33 (2 at 3.90 Å). They are chosen by strength, number and nearness, and the strongest left out is Ce–U2 +0.73 (2 at 5.48 Å), +0.01 (4 at 5.48 Å).", "All of one atom's couplings add up to: Ce +23.8, U1 +33.3, U2 +63.7 meV. The model fades them out between 7 and 14 Å, and each sum is of the faded ones, though the chief couplings are given whole. Pairs that the crystal's symmetry relates have different couplings in this order, which no Heisenberg model on a rigid lattice would give. One cause may be that the order strains the cell, so that the pairs' lengths differ from those listed by up to 0.02 Å. The couplings are therefore averaged for all but the magnons, and then add up to: Ce +23.8, U1 +33.3, U2 +63.7 meV.", "In the model this order is stable against every small turn, so no spiral, canting or other order lies lower.", "In a classical Monte Carlo (UppASD) it orders at 141 K, against 192 K in mean field. The Curie–Weiss temperature is +171 K.", "Magnons, by UppASD's linear spin-wave theory without anisotropy: their band is 106 meV wide, and the stiffness D of ħω = Dq² is 135 meV Å², the geometric mean of three principal values that run from 96 to 170. That is an exchange stiffness A of 2.1 pJ/m. The higher magnons would be broadened by the electrons' spin flips.", "The remaining notes are on the crystal's structure and ground state.", "The magnetic order is undecided, since the lowest states are too close to rank with confidence.", "An order of the f orbitals strains the crystal by up to 0.2% and shifts atoms by up to 0.04 Å, which is averaged out in the structure that is given.", "The ground state's Fermi level lies about 0.6 eV below a gap of about 0.4 eV, with 1 hole between them for every 15 atoms.", "The crystal comes out as a metal with its U, which suits insulators: a U favours moments, and an order of charges or orbitals that would open a gap can be missed."]}, "run_times": {"this_property": ["r²SCAN single point (15 atoms, 80 k-points, spin-polarised, light settings): 4.8 min on 4 vCPUs (Intel Xeon).", "r²SCAN single point with exchange couplings (15 atoms, 507 k-points, spin-polarised): 2.0 h on 32 vCPUs (Intel Xeon).", "UppASD, classical Heisenberg Monte Carlo temperature scan with the model's ground state and spin waves (5 spins and 728 couplings per cell, supercells of some thousands of spins): 41 s on 16 vCPUs (AMD EPYC).", "Together these used 64 vCPU-hours."]}}